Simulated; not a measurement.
{"formula": "LiAlB14", "space_group": "Imma", "property": "dielectric response", "method": {"name": "r²SCAN perturbation theory, at 0 K", "program": "dft", "known_error": "In our tests against measurements, in r²SCAN, electronic permittivities of main-group and closed-shell compounds were typically 4% too high (65 crystals)."}, "notes": ["In our tests on crystals that have gaps under 1.5 eV and no Pb or Bi, the electronic permittivity was up to 40% off.", "The indices and the reflectance, at normal incidence, hold well below the gap and above the vibrations, and the polarisability is by Clausius and Mossotti's relation. A single permittivity is a mean over directions, and the single index and the reflectance follow from the mean electronic permittivity. The principal indices are listed lowest first, and the birefringence is their spread.", "Tensors have x along a and y in the plane of a and b, and a Born tensor is that of the atom at its site's listed position, with a row for each direction of the field. An element's sites are numbered in the structure's order.", "The listed frequencies are harmonic, at Γ and transverse, with each degenerate set given once. Stability away from Γ wasn't calculated.", "The remaining notes are on the crystal's structure and ground state.", "The gap in r²SCAN is typically 20 to 30% too narrow, by our tests."], "caution": "Some of these results are doubtful; see the notes after them.", "structure": {"cell": {"a": 5.84, "b": 10.319, "c": 8.12}, "sites": [["Li", "4e", 0, 0.25, 0.6493], ["Al", "4c", 0.25, 0.25, 0.25], ["B", "8h", 0, 0.0856, 0.1696], ["B", "8h", 0, 0.1498, 0.3802], ["B", "8h", 0, 0.1665, 0.9678], ["B", "16j", 0.1589, 0.0622, 0.8357], ["B", "16j", 0.2489, 0.0799, 0.0435]], "relaxed_in": "r²SCAN", "starting_structure": "a calculated one from the Materials Project"}, "values": {"static_permittivity": null, "electronic_permittivity": 8.14, "ionic_permittivity": null, "refractive_index": 2.85, "principal_refractive_indices": [2.826, 2.837, 2.895], "birefringence": 0.07, "reflectance_below_the_gap": 0.231, "electronic_polarisability_Å3_per_formula_unit": 20.6, "static_permittivity_tensor": null, "electronic_permittivity_tensor": [[8.38, 0, 0], [0, 7.98, 0], [0, 0, 8.05]], "born_charges_e": [{"site": "Li", "mean": 1.54, "tensor": [[1.28, 0, 0], [0, 1.67, 0], [0, 0, 1.67]]}, {"site": "Al", "mean": 3.6, "tensor": [[3.56, 0, 0.12], [0, 4.23, 0], [0.34, 0, 3.02]]}, {"site": "B1", "mean": -0.59, "tensor": [[-0.84, 0, 0], [0, -0.84, 0.23], [0, 0.15, -0.07]]}, {"site": "B2", "mean": -1.14, "tensor": [[-1.63, 0, 0], [0, -0.66, -0.04], [0, 0.18, -1.14]]}, {"site": "B3", "mean": -0.33, "tensor": [[-0.49, 0, 0], [0, 0.12, -0.01], [0, -0.09, -0.62]]}, {"site": "B4", "mean": -0.19, "tensor": [[-0.14, 0.03, -0.28], [0.04, -0.48, 0.01], [-0.27, 0.01, 0.06]]}, {"site": "B5", "mean": -0.07, "tensor": [[0.41, 0.44, 0.39], [0.45, -0.31, 0.09], [0.42, 0.14, -0.32]]}], "infrared_active_frequencies_cm-1": [53, 114, 185, 200, 259, 339, 353, 397, 456, 499, 533, 540, 549, 566, 605, 606, 608, 624, 630, 708, 723, 731, 750, 758, 778, 792, 795, 807, 817, 818, 875, 894, 908, 919, 943, 990, 1030, 1065], "permittivity_that_each_adds": null, "other_optical_frequencies_cm-1": [163, 170, 256, 268, 328, 354, 360, 408, 450, 460, 495, 495, 512, 569, 571, 578, 578, 587, 604, 606, 628, 648, 663, 672, 695, 696, 700, 708, 722, 724, 737, 741, 746, 765, 767, 774, 780, 819, 838, 839, 844, 846, 848, 882, 890, 892, 940, 973, 979, 997, 1001, 1019, 1028, 1049, 1073], "highest_polar_longitudinal_frequency_cm-1": 1065}, "ground_state": {"method": "r²SCAN", "program": "dft", "energy_above_hull_meV_per_atom": 0, "magnetic_order": "none"}, "notes_on_the_results": {"notes": ["The static permittivity is too unsure to count as a result. It rests on a polar vibration so soft, at 53 cm⁻¹, that a small error in the forces would change it by more than a fifth. As calculated, the static permittivity would be 34.5 along a, 14.4 along b and 14.3 along c, with a mean of 21.1. The polar vibrations' mean frequency, weighted by what each adds and taken over inverse squares, is only roughly 77 cm⁻¹.", "The lowest optical vibration's kinetic energy is 86% Li and 13% Al, and the highest one's 100% B.", "The structure's symmetry forbids piezoelectricity."]}, "run_times": {"this_property": ["r²SCAN DFPT Γ-point phonons, permittivity and Born charges with their ground state (32 atoms, 72 k-points, further k-points of its own for the field's response): 46 s on 16 vCPUs (AMD EPYC).", "r²SCAN DFPT Γ-point phonons with their ground state (32 atoms, 288 k-points): 90 s on 16 vCPUs (AMD EPYC).", "Together these used 36 vCPU-minutes."]}}